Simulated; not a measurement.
{"formula": "BaInNbO5", "space_group": "C2/c", "property": "electric field gradients and quadrupole couplings", "method": {"name": "r²SCAN", "program": "dft", "known_error": "In our tests on 74 crystals, 83 quadrupole couplings of various elements lay typically 10% from the measured ones, and within 25% four times in five, though small ones can be far off."}, "notes": ["The gradients are for atoms at rest. Vzz is the tensor's principal value of largest size. A coupling is the size of eQVzz/h, for the isotope's tabulated quadrupole moment Q (Stone, IAEA, INDC(NDS)-0833, 2021). A site's number counts its element's sites in the structure's order.", "Spin–orbit coupling is left out, which can move the gradients at and beside In. In our tests it moved some heavy elements' by next to nothing, and Bi's in Bi₂Se₃ by over half.", "The remaining notes are on the crystal's structure and ground state.", "In a wide-gap oxide of Ti, V, Nb, Ta, Mo or W, the gap in r²SCAN is typically 0 to 15% below the measured edge of absorption, by our tests."], "values": {"sites": {"Ba": {"Vzz_1e21_V_per_m2": 17.8, "asymmetry": 0.43, "isotope": "137Ba", "quadrupole_coupling_size_MHz": 102, "highest_NQR_line_MHz": 52.3}, "In": {"Vzz_1e21_V_per_m2": 4.07, "asymmetry": 0.34, "Vzz_axis": "at 74° to its shortest bond (to O)", "isotope": "115In", "quadrupole_coupling_size_MHz": 75.9, "highest_NQR_line_MHz": 12.5}, "Nb": {"Vzz_1e21_V_per_m2": 2.59, "asymmetry": 0.1, "isotope": "93Nb", "quadrupole_coupling_size_MHz": 20.1, "highest_NQR_line_MHz": 3.34}, "O1": {"Vzz_1e21_V_per_m2": -1.65, "asymmetry": 0.44, "isotope": "17O", "quadrupole_coupling_size_MHz": 1.02, "highest_NQR_line_MHz": 0.295}, "O2": {"Vzz_1e21_V_per_m2": 6.14, "asymmetry": 0.11, "isotope": "17O", "quadrupole_coupling_size_MHz": 3.8, "highest_NQR_line_MHz": 1.14}, "O3": {"Vzz_1e21_V_per_m2": 5.76, "asymmetry": 0.01, "isotope": "17O", "quadrupole_coupling_size_MHz": 3.56, "highest_NQR_line_MHz": 1.07}}}, "structure": {"cell": {"a": 7.225, "b": 9.796, "c": 7.72, "beta": 113.23}, "sites": [["Ba", "4e", 0, 0.3269, 0.25], ["In", "4e", 0, 0.6913, 0.25], ["Nb", "4a", 0, 0, 0], ["O", "4e", 0, 0.0469, 0.25], ["O", "8f", 0.0943, 0.1912, 0.5829], ["O", "8f", 0.2146, 0.4414, 0.9186]], "relaxed_in": "r²SCAN", "starting_structure": "a guess, made by putting other elements into a known structure and scaling its cell"}, "ground_state": {"method": "r²SCAN", "program": "dft", "energy_above_hull_meV_per_atom": 108, "magnetic_order": "none"}, "notes_on_the_results": {"notes": ["By Löwdin's projections, In's p orbital along the axis of Vzz holds 0.38 electrons, and the two across it 0.41 each on average. These counts move charge from anions to cations, so they compare only between sites with like neighbours, and to about 0.03 electron. In our tests an imbalance of under 0.2 electron followed the gradient poorly."]}, "run_times": {"this_property": ["r²SCAN single point with electric field gradients (16 atoms, 180 k-points): 10 s on 16 vCPUs (AMD EPYC).", "r²SCAN single point (16 atoms, 180 k-points): 11 s on 16 vCPUs (AMD EPYC).", "Together these used 5.6 vCPU-minutes."]}}